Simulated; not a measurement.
{"formula": "Pd3Ge", "space_group": "Immm", "property": "plasma frequency and Fermi velocity", "method": {"name": "r²SCAN", "program": "The DFT code and BoltzTraP2 26.3.1", "known_error": "In our tests on 28 metals, its plasma frequencies missed the measured ones by 13% in the median and were mostly too high, most of all in the magnets Fe and FeSn, at 1.7 and 2.6 times the measured."}, "notes": ["BoltzTraP2 interpolated the bands from 1455 irreducible k-points. The sums over the Fermi surface are at 300 K, without spin–orbit coupling. The plasma frequency is Drude's, unscreened. All electrons are taken to have one mean free path λ, which isn't calculated. Correlations that make electrons heavier are left out."], "caution": "The crystal's structure or ground state is in some doubt; see the notes after the results.", "structure": {"cell": {"a": 3.081, "b": 4.44, "c": 8.751}, "sites": [["Pd", "2a", 0, 0, 0], ["Pd", "4j", 0.5, 0, 0.2819], ["Ge", "2c", 0.5, 0.5, 0]], "relaxed_in": "r²SCAN", "starting_structure": "a calculated one from the Alexandria database"}, "values": {"plasma_frequency_eV": 6.07, "rms_fermi_velocity_1e5_m_per_s": 7.01, "resistivity_times_mean_free_path_1e-16_ohm_m2": 9.68, "lowest_plasma_frequency_eV": 5.73, "highest_plasma_frequency_eV": 6.55, "resistivity_times_mean_free_path_along_best_axis_1e-16_ohm_m2": 8.23, "resistivity_times_mean_free_path_along_worst_axis_1e-16_ohm_m2": 10.8}, "ground_state": {"method": "r²SCAN", "program": "dft", "energy_above_hull_meV_per_atom": 88, "magnetic_order": "none"}, "notes_on_the_results": {"notes": ["The plasma frequency is 6.55 eV along a, 5.91 along c and 5.73 along b, with a root mean square of 6.07. On their own k-mesh, these sums have 0.43 states per eV and atom at the Fermi level.", "The resistivity times λ is 8.23 × 10⁻¹⁶ Ω m² along a, 10.5 along b and 10.8 along c, with a harmonic mean of 9.68.", "The remaining notes are on the crystal's structure and ground state.", "The crystal lies 88 meV per atom above another structure of this formula, one built by analogy with a form of Pd₃Si, in space group Pnma."]}, "run_times": {"this_property": ["r²SCAN single point with band energies, 4 runs (4 atoms, 960 k-points): from 13 s (bands at 210 k-points) to 16 s (bands at 320 k-points) on 4 vCPUs (AMD EPYC), summing to 61 s.", "r²SCAN single point with band energies (4 atoms, 960 k-points, bands at 1,455 k-points): 11 s on 16 vCPUs (AMD EPYC).", "BoltzTraP2, band interpolation and Boltzmann transport, 3 runs (4 atoms, 3 bands): from 9 s (210 irreducible k-points) to 10 s (1,455 irreducible k-points) on 4 vCPUs, summing to 28 s.", "Together these used 8.9 vCPU-minutes."]}}